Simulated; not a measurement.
{"property": "adsorption energy", "adsorbate": "N", "adsorbate_name": "nitrogen atom", "adsorbate_formula": "N", "surface": "bare Ru(0001)", "series": ["Adsorption of single atoms on bare Ru(0001), changing the element", "Adsorption of NHx on bare Ru(0001), changing the number of H", "Adsorption of N on the close-packed faces of bare metals, changing the metal", "Adsorption of N on the metals, nitrides and oxides that meet in selective deposition, changing the surface", "Adsorption of N on Ru(0001), changing how the surface is ended"], "definition": "The energy of the slab with one adsorbate, less those of the relaxed clean slab and the free adsorbate, so that a negative one means binding. It has no zero-point, thermal or spin–orbit term.", "method": "Plane-wave PAW DFT, with a dipole correction and Gaussian smearing of 0.2 eV, extrapolated to none. r²SCAN+rVV10 relaxed the slabs at a cutoff of 570 eV with a shifted 2×2 mesh, and their energies are single points with a shifted 3×3 mesh. rev-vdW-DF2, vdW-DF2 and RPBE each relaxed the lowest structure and its references again, with no search of its own (so a looser form may be lower in it) and with the slab scaled to its own lattice, at 510 eV (570 for vdW-DF2). The free adsorbate is in a box, at Γ with 0.01 eV of smearing. The DFT code's cutoffs are the middle of a smooth edge, and its single points have its search for lower electronic states. The slab's runs have no spin, and that with the adsorbate was tested for a magnetic state.", "slab": "The slab was cut from the bulk crystal, with 4 atomic layers. The lowest 2 are held at the bulk's places. Its cell has 64 Ru, and one adsorbate on one side, which is 0.99 per nm².", "search": "The learned potential PET-MAD with D3 and another learned potential proposed poses from 128 starts and 16 further moves. DFT took a few steps in 2 trials, and went on to relax 2. The search didn't look for reactions with the surface or for sites beneath it, which may lie lower. Starts were put in contact, so a barrier may lie between the gas and a structure here.", "known_errors": "Against 21 measured energies of atoms, CH₃, CO and NO on late transition metals, most at a higher coverage than ours, r²SCAN+rVV10 failed our check. It missed them by 0.55 eV on average (23% of their mean), always binding too strongly, and changes between like cases by 0.14 eV (38%). The other methods' errors in the energies were 20% in rev-vdW-DF2, 8% in vdW-DF2 and 8% in RPBE. For CO and NO alone r²SCAN+rVV10's error was 51%, and it put CO on another site on 4 of 5 metals where it is measured on top. Against the RPA on its own structures, on Cu, Ru, Mo and TiN, r²SCAN+rVV10 bound molecules more strongly by 0.42 eV on average (44%, in 38 cases), and atoms and radicals by 0.45 eV (12%, in 17). rev-vdW-DF2 did so by 21% and 13%. In 70 random cases, two searches that were at least as thorough as this one differed by over 0.05 eV in five (by up to 1.2 eV, or about 50%), and in a sixth only one of them found a minimum with the molecule whole. So a lower structure is missed in a few per cent or more. In 25 cases, 1.3 to 2 times the area moved the energy by 0.02 eV on average (1%), and 0.19 at most. On ten metallic faces two more held layers moved CO's and O's energies by 0.06 eV on average (2%), and by 0.13 at most.", "adsorption_energy_eV": {"r²SCAN+rVV10": -6.12, "rev-vdW-DF2": -6.38, "vdW-DF2": -5.89, "RPBE": -5.89}, "agreement": "The 4 functionals agree on the sign. They span 0.49 eV, or 8% of r²SCAN+rVV10's value.", "the_same_from_half_of_N2_eV": {"r²SCAN+rVV10": -1.33, "rev-vdW-DF2": -1.22, "vdW-DF2": -0.77, "RPBE": -0.83}, "in_r²SCAN+rVV10": {"geometry": {"about": "A bond here is a distance within 0.4 Å of the sum of two covalent radii, or 0.3 Å with H.", "binding": "It is bonded to 3 Ru of the surface, in a hollow with an atom of the next layer beneath it.", "bonds_to_the_surface": {"adsorbate N to surface Ru": {"ang": [1.91, 1.91, 1.91], "bond_index_ICOBI": [0.78, 0.77, 0.77]}}, "height_of_its_lowest_N_over_the_outermost_Ru_ang": 1.03, "largest_move_in_the_slab_but_for_H_ang": {"Ru": 0.11}, "shortest_distance_to_its_periodic_images_ang": 10.79}, "parts_of_the_energy_eV": {"straining_the_slab": 0.27, "joining_the_two_in_those_shapes": -6.39}, "rVV10's_term_within_the_whole_eV": -0.12, "bader_charges_e": {"net_on_the_adsorbate's_atoms": -0.92, "at_its_closest_bonds_before_and_after": {"surface Ru": [-0.06, 0.25]}}, "work_function_clean_and_covered_eV": [5.15, 5.21], "d_band_centre_of_the_clean_site_from_the_fermi_level_eV": {"Ru": -1.59}, "moments_muB": {"free_adsorbate": 3.0, "clean_slab": 0.0, "slab_with_the_adsorbate": 0.0, "of_which_on_the_adsorbate_by_hirshfeld": 0.0}, "vibrations": {"about": "Harmonic and unscaled. The slab is fixed. Modes against the surface are rough, and those under 100 cm⁻¹ aren't listed.", "adsorbed_per_cm": [550, 484, 484], "change_of_zero_point_energy_on_adsorption_eV": 0.09}, "other_relaxed_structures": [{"binding": "It is bonded to 3 Ru of the surface, in a hollow with no atom of the next layer beneath it.", "closest_bonds": ["adsorbate N to surface Ru, 1.91 Å", "adsorbate N to surface Ru, 1.91 Å"], "energy_from_the_same_zero_eV": -5.38}], "structure": {"about": "In Å, from the slab's nearest atom, with z along the outward normal.", "cell_ang": [[10.788, 0.0, 0.0], [-5.394, 9.343, 0.0], [0.0, 0.0, 23.0]], "adsorbate": ["N -1.42 0.82 0.97"], "nearest_atoms_of_the_slab": ["Ru 0.00 0.00 0.00", "Ru -1.42 2.47 0.00", "Ru -2.85 0.00 0.00", "Ru -1.42 0.82 -2.16", "Ru -4.18 2.41 -0.08", "Ru 1.33 2.41 -0.08", "Ru -1.43 -2.36 -0.08", "Ru -2.76 3.15 -2.11", "Ru -4.11 0.81 -2.11", "Ru 1.27 0.82 -2.10"]}}, "as_the_other_functionals_relaxed_it": {"rev-vdW-DF2": {"lattice_longer_by_percent": 0.5, "bond_from_its_N_to_Ru_ang": 1.92}, "vdW-DF2": {"lattice_longer_by_percent": 3.6, "bond_from_its_N_to_Ru_ang": 1.96}, "RPBE": {"lattice_longer_by_percent": 1.4, "bond_from_its_N_to_Ru_ang": 1.93}}, "orbital_levels_from_the_vacuum_eV": {"about": "An empty level within 1.2 eV of the vacuum is left out.", "r²SCAN+rVV10": {"free_adsorbate": {"highest_filled": -8.85, "lowest_empty": -3.11}}}, "runs_below": "They are those on the slab with its adsorbate, and any that ran out of memory. The references' had like inputs, and are left out with their warnings. The first steps were stopped after six on purpose, which the DFT code can call a failure.", "run_times": ["relaxations with a learned potential, and not DFT, 2 runs (65 atoms): 1 to 6 s each on one shared H100.", "anneals by molecular dynamics, and relaxations with a learned potential, and not DFT (65 atoms): 35 s on one shared H100.", "search for poses with the learned potential PET-MAD-S 1.6.0 and D3 (65 atoms): 271 s on 16 vCPUs (AMD EPYC).", "r²SCAN+rVV10 first steps from several poses in the DFT code (65 atoms): 155 s on 8 vCPUs (AMD EPYC).", "r²SCAN+rVV10 forces at displaced structures, for vibrations, in the DFT code (65 atoms): 181 s on 8 vCPUs (AMD EPYC).", "r²SCAN+rVV10 single point (65 atoms): 479 s on 16 vCPUs (AMD EPYC).", "r²SCAN+rVV10 single point (65 atoms): 192 s on 8 vCPUs (AMD EPYC).", "rev-vdW-DF2 relaxation (65 atoms): 64 s on 8 vCPUs (AMD EPYC).", "rev-vdW-DF2 single point (65 atoms): 52 s on 8 vCPUs (AMD EPYC).", "vdW-DF2 relaxation (65 atoms): 65 s on 8 vCPUs (AMD EPYC).", "vdW-DF2 single point (65 atoms): 63 s on 8 vCPUs (AMD EPYC).", "RPBE relaxation (65 atoms): 52 s on 8 vCPUs (AMD EPYC).", "RPBE single point (65 atoms): 52 s on 8 vCPUs (AMD EPYC)."]}